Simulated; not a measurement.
{"material": "amorphous SiO₂/largely crystalline HfO₂ with an oxide layer of 75% Yb and 25% Mg", "family": "dipole layers between amorphous silica and largely crystalline hafnia", "design": {"dopant": "Mg", "codopant": "Yb", "share": 75}, "added_cations_1e14_per_cm2": {"Mg": 1.81, "Yb": 5.44}, "method": "Learned potentials made this structure. NEP89 quenched the two films, and PET-MAD relaxed them, and then, with every mass set to 25 u, melted the middle of the stack at 5000 K, held it at 3200 K for 4.5 ps, cooled it to 1400 K in 9 ps and then to 100 K, and relaxed it. r²SCAN in VASP at 420 eV (PAW, Γ point, dipole correction) then relaxed it for up to 12 steps, towards 0.12 eV/Å. Atoms tagged 0 stayed where the potentials put them, and those tagged 2 moved as one body. A threshold shift is the vacuum step of a blank, which is the same stack with a layer of HfO₂, less this stack's. The learned potential is poor for open 4f shells, so it melted Lu in place of Yb, and only the DFT relaxation tells the two apart. There Yb is trivalent, with its 4f electrons held in the core, so their levels are left out of the gap. Our DFT code has no PAW file of Eu, Gd or Yb with 4f in the core, so VASP calculated these cells. The undoped ones are our DFT code's.", "check_against_measurements": "This method missed its check: for six elements, differences between mean shifts were 0.32 V off, where 0.25 was allowed and predicting no change gives 0.44. That supports a large change's direction, and not its size. The other quantities are unchecked. No measured shift was compared for Yb.", "limits": "There is no silicon channel, gate metal or fixed charge, and the layer was put at the interface by hand. The potentials have no explicit long-range electrostatics. PET-MAD's energies favour large dipoles more than r²SCAN's do, so it probably exaggerates differences between layers. The slab's free faces can set its gap. The melt's height is fixed by an assumed volume for each oxide, which the added thickness mostly repeats.", "note": "This is one small glass. Its step scatters from glass to glass by 0.6 to 1.2 V, depending on the layer, so only the mean of many is a prediction. A state's shares are of its weight inside VASP's PAW spheres, and another division would give other shares.", "zero_of_the_shifts": "The blank only adds HfO₂ to HfO₂, which should shift nothing, yet its vacuum step lies 0.26 ± 0.05 V from that of the stack with no layer, for an unknown cause. So the zero of these shifts is unsure by about that much, and those from the blank were mostly more negative than the measured ones.", "threshold_shift_of_all_cells_V": {"mean": -0.277, "standard_error": 0.067, "cells": 126, "mean_from_the_stack_with_no_layer": -0.003}, "r2SCAN": {"vacuum_step_hafnia_less_silica_eV": -2.128, "slab_gap_eV": 3.571, "highest_filled_state_shares": {"O": 0.94, "Si": 0.01, "Hf": 0.0, "Yb": 0.04, "Mg": 0.01}, "lowest_empty_state_shares": {"O": 0.15, "Si": 0.0, "Hf": 0.85, "Yb": 0.0, "Mg": 0.0}, "threshold_shift_V": 0.502, "largest_force_left_eV_per_angstrom": 0.089, "dopants": {"Mg": {"effective_coordination_number": 5.02, "oxygen_bond_angstrom": 2.064, "share_of_its_oxygens_on_Si": 0.5, "share_of_its_oxygens_on_Hf": 0.5}, "Yb": {"effective_coordination_number": 5.22, "oxygen_bond_angstrom": 2.191, "share_of_its_oxygens_on_Si": 0.46, "share_of_its_oxygens_on_Hf": 0.58}}, "Si_O_Si_bridges": 40, "oxygens_on_one_Si": 16, "O_O_bonds": 0}, "structure_from_the_learned_potentials": {"cell_angstrom": [10.5, 10.5, 29.0], "elements": "O O O Si O Si Si Si O O O O O O Si O Si Si O O O O O O Si O Si O O Si Si Si O Si O O O Si Si O O O O O O O O Si O O O Si O Si O O O O O O Si O Si O Si O Si O Si O Si O O O O O O O Hf O O O O O O Hf Hf Hf O Hf O Hf O O Hf O O O O O O O O O O Hf O O Hf O O O O Hf O Hf Hf O O O O Hf O Hf O O Hf O O O Hf Hf O O Hf Hf Hf Hf O Hf Hf O O Hf O O O Yb O Yb O O Mg O O O O Yb Yb Mg Yb Yb O", "tags": "1010001111111110011110001100010101011111001110111010111000000010011100001121121121221222111112221212112112221122111122222121122111112122222122211111111111111111111", "positions_angstrom": [[5.239, 8.018, 11.589], [4.009, 0.845, 5.918], [3.733, 2.417, 12.931], [4.506, 9.771, 6.033], [3.148, 3.468, 6.385], [2.521, 4.906, 6.982], [3.275, 5.039, 9.952], [9.309, 2.94, 9.371], [8.909, 6.267, 13.723], [2.172, 4.093, 16.043], [9.595, 0.57, 11.561], [9.608, 9.1, 13.012], [1.986, 5.682, 10.662], [7.522, 5.024, 15.63], [8.893, 5.794, 15.338], [4.399, 2.02, 8.278], [7.486, 9.611, 6.224], [4.224, 2.27, 9.905], [10.019, 4.69, 15.939], [3.459, 1.018, 10.613], [9.829, 5.877, 11.396], [7.993, 0.663, 6.083], [10.472, 0.589, 6.467], [8.596, 8.468, 5.81], [5.757, 9.586, 11.527], [7.271, 6.511, 11.155], [9.773, 7.464, 6.366], [3.448, 8.718, 5.322], [9.188, 4.302, 8.495], [3.496, 0.947, 12.245], [3.411, 1.947, 6.98], [8.377, 5.735, 12.163], [0.634, 7.739, 5.476], [9.886, 2.199, 11.508], [2.069, 1.305, 7.639], [2.223, 0.258, 12.898], [10.459, 2.442, 12.955], [8.829, 9.635, 11.702], [1.11, 5.246, 16.162], [8.513, 2.857, 10.798], [2.666, 6.396, 6.274], [0.243, 10.16, 8.863], [8.962, 8.865, 10.266], [3.167, 3.475, 10.188], [0.239, 2.594, 10.128], [9.349, 5.873, 6.293], [5.792, 9.9, 9.928], [0.827, 6.63, 11.295], [0.789, 7.859, 10.23], [8.902, 1.745, 8.361], [5.523, 2.69, 10.774], [9.834, 4.478, 7.007], [4.711, 5.602, 10.6], [6.949, 9.612, 16.513], [7.267, 9.748, 12.07], [1.863, 9.152, 7.162], [10.144, 7.732, 7.943], [6.03, 9.548, 5.451], [9.42, 3.087, 6.201], [0.948, 4.583, 7.155], [9.185, 1.55, 6.761], [3.348, 5.159, 8.339], [5.768, 6.852, 10.558], [7.209, 9.273, 7.787], [2.166, 7.961, 6.047], [9.324, 7.236, 15.997], [10.263, 8.659, 9.294], [0.777, 5.81, 17.746], [1.078, 0.036, 7.523], [4.611, 9.432, 7.63], [5.838, 8.989, 8.585], [5.655, 7.423, 8.973], [4.801, 5.124, 13.702], [0.342, 7.683, 19.799], [1.577, 4.267, 23.626], [3.313, 2.865, 18.662], [5.753, 4.287, 19.959], [4.016, 0.758, 23.676], [9.43, 0.807, 17.388], [5.822, 2.372, 17.96], [1.612, 2.52, 21.669], [5.785, 9.778, 17.779], [1.576, 0.767, 23.622], [6.829, 7.761, 23.627], [2.85, 7.868, 19.728], [5.454, 4.261, 22.153], [0.205, 4.263, 22.151], [8.122, 6.01, 23.251], [3.454, 1.254, 16.343], [7.141, 2.401, 19.529], [3.95, 7.299, 15.992], [1.758, 6.178, 19.581], [6.537, 8.389, 15.615], [4.019, 4.26, 23.677], [5.453, 0.759, 22.154], [9.266, 0.763, 23.678], [5.054, 4.148, 16.269], [1.614, 9.511, 21.668], [8.703, 5.941, 18.186], [9.269, 4.262, 23.676], [0.456, 0.687, 20.109], [5.918, 6.081, 17.926], [9.585, 2.514, 21.861], [2.918, 0.69, 19.714], [8.308, 4.105, 19.779], [8.12, 9.51, 23.252], [9.59, 9.515, 21.863], [4.337, 2.51, 21.863], [7.008, 9.552, 19.562], [0.657, 4.271, 19.926], [6.864, 6.012, 21.667], [9.588, 6.012, 21.857], [3.035, 9.61, 17.826], [4.665, 4.293, 18.219], [5.732, 7.827, 19.954], [9.708, 4.159, 18.31], [8.119, 2.512, 23.253], [4.338, 9.509, 21.86], [6.865, 9.506, 21.67], [6.828, 4.264, 23.623], [1.578, 7.76, 23.62], [4.223, 0.889, 18.162], [1.614, 6.008, 21.664], [9.579, 7.792, 18.038], [8.244, 9.299, 17.556], [4.339, 6.009, 21.86], [0.202, 0.765, 22.153], [7.514, 0.621, 16.151], [8.233, 0.717, 19.328], [3.348, 5.719, 18.531], [1.7, 9.545, 19.482], [1.61, 2.301, 19.608], [9.27, 7.76, 23.673], [5.711, 0.743, 20.015], [0.205, 7.761, 22.148], [5.457, 7.759, 22.153], [2.869, 6.009, 23.249], [2.868, 2.511, 23.252], [4.018, 7.759, 23.677], [7.14, 6.072, 19.532], [2.87, 9.508, 23.251], [6.862, 2.51, 21.67], [6.825, 0.76, 23.623], [5.657, 3.643, 12.601], [4.801, 10.442, 12.489], [0.302, 9.597, 17.911], [5.939, 2.562, 14.212], [6.88, 2.88, 16.005], [1.286, 7.186, 12.719], [2.718, 7.673, 14.293], [0.307, 2.352, 18.089], [0.032, 0.796, 15.79], [1.804, 10.311, 16.34], [8.231, 7.889, 19.622], [7.519, 4.452, 12.587], [1.276, 6.449, 15.153], [1.376, 9.106, 14.879], [5.644, 6.18, 15.414], [4.317, 7.762, 18.09], [10.406, 7.762, 14.187], [0.323, 0.373, 13.652], [3.671, 2.983, 15.024], [8.411, 2.722, 17.602]]}, "structure_after_r2SCAN": {"cell_angstrom": [10.5, 10.5, 29.0], "elements": "O O O Si O Si Si Si O O O O O O Si O Si Si O O O O O O Si O Si O O Si Si Si O Si O O O Si Si O O O O O O O O Si O O O Si O Si O O O O O O Si O Si O Si O Si O Si O Si O O O O O O O Hf O O O O O O Hf Hf Hf O Hf O Hf O O Hf O O O O O O O O O O Hf O O Hf O O O O Hf O Hf Hf O O O O Hf O Hf O O Hf O O O Hf Hf O O Hf Hf Hf Hf O Hf Hf O O Hf O O O Yb O Yb O O Mg O O O O Yb Yb Mg Yb Yb O", "tags": "1010001111111110011110001100010101011111001110111010111000000010011100001121121121221222111112221212112112221122111122222121122111112122222122211111111111111111111", "positions_angstrom": [[5.17, 7.949, 11.572], [4.009, 0.845, 5.918], [3.67, 2.341, 12.76], [4.506, 9.771, 6.033], [3.148, 3.468, 6.385], [2.521, 4.906, 6.982], [3.268, 4.984, 9.931], [9.294, 2.937, 9.373], [8.906, 6.104, 13.563], [2.123, 3.884, 15.898], [9.486, 0.494, 11.538], [9.548, 8.946, 12.912], [1.938, 5.614, 10.551], [7.494, 4.79, 15.431], [8.858, 5.574, 15.143], [4.399, 2.02, 8.278], [7.486, 9.611, 6.224], [4.201, 2.197, 9.872], [9.984, 4.464, 15.72], [3.41, 0.922, 10.5], [9.777, 5.773, 11.222], [7.993, 0.663, 6.083], [10.472, 0.589, 6.467], [8.596, 8.468, 5.81], [5.691, 9.515, 11.52], [7.252, 6.518, 11.077], [9.773, 7.464, 6.366], [3.448, 8.718, 5.322], [9.188, 4.302, 8.495], [3.412, 0.856, 12.126], [3.411, 1.947, 6.98], [8.334, 5.654, 12.011], [0.634, 7.739, 5.476], [9.791, 2.126, 11.506], [2.069, 1.305, 7.639], [2.113, 0.234, 12.771], [10.313, 2.328, 12.981], [8.741, 9.545, 11.649], [1.058, 5.042, 15.968], [8.45, 2.814, 10.772], [2.666, 6.396, 6.274], [0.243, 10.16, 8.863], [8.893, 8.829, 10.194], [3.184, 3.425, 10.198], [0.198, 2.559, 10.171], [9.349, 5.873, 6.293], [5.769, 9.875, 9.938], [0.766, 6.536, 11.172], [0.752, 7.847, 10.216], [8.902, 1.745, 8.361], [5.536, 2.55, 10.696], [9.834, 4.478, 7.007], [4.699, 5.548, 10.581], [6.906, 9.36, 16.267], [7.195, 9.664, 12.08], [1.863, 9.152, 7.162], [10.144, 7.732, 7.943], [6.03, 9.548, 5.451], [9.42, 3.087, 6.201], [0.948, 4.583, 7.155], [9.185, 1.55, 6.761], [3.348, 5.159, 8.339], [5.735, 6.816, 10.52], [7.209, 9.273, 7.787], [2.166, 7.961, 6.047], [9.29, 7.004, 15.83], [10.239, 8.663, 9.276], [0.694, 5.595, 17.538], [1.078, 0.036, 7.523], [4.611, 9.432, 7.63], [5.838, 8.989, 8.585], [5.655, 7.423, 8.973], [4.69, 4.962, 13.569], [0.261, 7.42, 19.587], [1.498, 3.992, 23.337], [3.255, 2.602, 18.435], [5.675, 4.002, 19.697], [3.937, 0.483, 23.387], [9.358, 0.549, 17.21], [5.752, 2.11, 17.71], [1.533, 2.246, 21.38], [5.724, 9.517, 17.514], [1.497, 0.492, 23.333], [6.75, 7.487, 23.338], [2.749, 7.61, 19.459], [5.375, 3.986, 21.864], [0.126, 3.989, 21.862], [8.043, 5.736, 22.962], [3.402, 1.043, 16.126], [7.063, 2.143, 19.262], [3.922, 7.053, 15.802], [1.678, 5.921, 19.327], [6.528, 8.128, 15.36], [3.94, 3.985, 23.388], [5.374, 0.485, 21.865], [9.187, 0.488, 23.389], [5.018, 3.896, 16.048], [1.535, 9.237, 21.379], [8.636, 5.682, 17.969], [9.19, 3.987, 23.387], [0.378, 0.429, 19.829], [5.845, 5.812, 17.681], [9.506, 2.24, 21.572], [2.827, 0.438, 19.454], [8.226, 3.837, 19.531], [8.041, 9.235, 22.963], [9.511, 9.24, 21.574], [4.258, 2.235, 21.574], [6.931, 9.283, 19.289], [0.575, 4.009, 19.669], [6.785, 5.738, 21.378], [9.509, 5.738, 21.568], [2.982, 9.368, 17.594], [4.583, 4.03, 17.973], [5.65, 7.566, 19.691], [9.625, 3.902, 18.076], [8.04, 2.237, 22.964], [4.259, 9.234, 21.571], [6.786, 9.232, 21.38], [6.749, 3.989, 23.334], [1.499, 7.486, 23.331], [4.158, 0.644, 17.93], [1.536, 5.734, 21.375], [9.513, 7.538, 17.838], [8.175, 9.039, 17.337], [4.26, 5.735, 21.571], [0.124, 0.491, 21.864], [7.471, 0.373, 15.925], [8.138, 0.449, 19.104], [3.288, 5.448, 18.336], [1.632, 9.288, 19.221], [1.54, 2.048, 19.337], [9.191, 7.485, 23.384], [5.618, 0.47, 19.743], [0.126, 7.486, 21.859], [5.378, 7.484, 21.864], [2.79, 5.734, 22.96], [2.789, 2.237, 22.963], [3.939, 7.484, 23.388], [7.066, 5.808, 19.265], [2.791, 9.234, 22.962], [6.783, 2.236, 21.381], [6.746, 0.486, 23.334], [5.602, 3.536, 12.455], [4.69, 10.351, 12.449], [0.226, 9.31, 17.694], [5.915, 2.382, 13.985], [6.839, 2.634, 15.771], [1.222, 7.013, 12.619], [2.71, 7.47, 14.095], [0.222, 2.111, 17.854], [-0.025, 0.556, 15.652], [1.777, 10.089, 16.127], [8.141, 7.625, 19.379], [7.408, 4.417, 12.426], [1.259, 6.271, 15.009], [1.36, 8.927, 14.656], [5.613, 5.947, 15.236], [4.234, 7.504, 17.872], [10.384, 7.594, 14.06], [0.234, 0.215, 13.543], [3.592, 2.806, 14.83], [8.337, 2.457, 17.39]]}, "run_times": ["melt and quench of 2 cells with the learned potential PET-MAD, 64 runs (163 atoms): 2,110 to 5,695 s each on 4 vCPUs (AMD EPYC, Intel Xeon).", "r²SCAN relaxation in VASP, 128 runs (163 atoms): 940 to 15,876 s each on 16 vCPUs (AMD EPYC, Intel Xeon).", "HSE06 single point in VASP, 4 runs (163 atoms): 1,570 to 2,206 s each on 16 vCPUs (AMD EPYC)."]}